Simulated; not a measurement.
{"what": "One Ar atom of 35 eV hits a monolayer of WS₂, along the normal, as an ion from a plasma would", "aimed_at": "a point 0.1 Å from the middle of the widest gap between the top atoms", "series": "Other records change one of the energy, the projectile, the angle, the aim and the surface.", "method": "Born–Oppenheimer dynamics on r²SCAN forces from plane-wave PAW DFT in VASP, at a cutoff of 400 eV, with the PAW files S_GW, W_sv_GW and Ar_GW, the Γ point, Gaussian smearing of 0.08 eV and no dipole correction. Our script moved the atoms by velocity Verlet, with a varying time step. The slab was relaxed in r²SCAN, to forces of 0.01 eV/Å, and starts at rest, with no thermal or zero-point motion. The Ar arrives as a neutral atom with 35 eV far from the surface, and stands for an ion that has been neutralised on its way in. Atoms over 7.1 Å to the side of the first contact have a weak friction, which takes up what would have spread sideways, unless the projectile has touched them or they're off their sites. Spin-polarised states are tried as atoms come loose. They're also tried every 70 steps while a bond is broken. Up to 32 more trials come every four steps while a recoil of B, C, N, O, S, Se, Mo or W that has been torn from its bonds has no moment, or has come back with a high spin (when a lower one is tried), and up to 20 of them every ten steps while a bond is broken and there's no spin. A torn recoil counts as loose. If a trial's state is lower, and the atom or group that gains the moment is loose, that gets the difference back as motion, having been pulled back by too high a state. Otherwise the difference is lost. Whatever comes clear of the slab is taken out of the cell, and its energy is corrected for the rest of its way by calculating it and the slab apart. The run ends 60 fs after the last atom had 1 eV or was on its way out, or at a limit of time or steps. It goes on for up to 510 fs after the hardest collision while a halogen, or a projectile heavier than He, is driven in and most of the energy is potential, since it may then rebound. If a bond has changed, or the slab has gained or lost an atom, it's then relaxed with its back held, which is a sudden quench. Any fall to another spin state that VASP made by itself, between trials, counts in the total's error.", "surface": "The sheet has the bulk crystal's lattice, and hangs free. For this impact it was repeated sideways, to 2.25 times the area. The cell is W₃₆S₇₂, over 313 Å², and 3.1 Å thick.", "known_errors": "This is one trajectory, and no yield or mean. The first collision changes smoothly with the aim and the energy, but what leaves and what damage stays can change wholly with a shift of a few tenths of an Å, as a real surface's vibrations would bring. The surface is undamaged, where one under a plasma is soon disordered. The electrons stay in their ground state, so an ion's neutralisation energy and any heating of the electrons are left out. Along the part of its path that lies no more than 1 Å outside the slab, Lindhard and Scharff's formula puts the projectile's loss to them at 2.0 eV (6% of its energy), which is only a rough guide for so slow an atom, and ignores the slab's gap, which should lessen it. The usual cells' sizes and frictions were tested with the learned potential NEP89 and a ZBL repulsion, on 780 impacts of Ar at 25 to 75 eV on 13 surfaces, against cells of about 800 to 1,500 atoms, which for the amorphous ones were wider but no deeper. The projectile's fate was the same in 97%, and the energy that it kept differed by a mean 0.4% of the impact's. Where either cell lost an atom off its top, both lost as many in about 70%. The counts of broken bonds differed by 28% of their mean. The sheet has no substrate, which would stiffen it, and could catch or send back what passes through. This sort of impact hasn't been checked against measurements.", "doubts": ["Some of these results are doubtful; see the notes after them."], "depths": "Depths count down from the host's top, which is the highest atom of its own elements in the slab at rest, outside any loose molecule, and are negative above that. Bonds are judged by distance.", "first_atoms_near_the_line_of_flight_in_r²SCAN": [{"atom": "S", "depth_Å": 0.0, "off_the_line_by_Å": 1.73, "bonded_to": "3 W", "its_shortest_bond_Å": 2.41, "Bader_charge_e": -0.7}, {"atom": "S", "depth_Å": 0.0, "off_the_line_by_Å": 1.87, "bonded_to": "3 W", "its_shortest_bond_Å": 2.41, "Bader_charge_e": -0.7}, {"atom": "S", "depth_Å": 0.0, "off_the_line_by_Å": 1.9, "bonded_to": "3 W", "its_shortest_bond_Å": 2.41, "Bader_charge_e": -0.7}, {"atom": "W", "depth_Å": 1.56, "off_the_line_by_Å": 1.77, "bonded_to": "6 S", "its_shortest_bond_Å": 2.41, "Bader_charge_e": 1.41}], "outcome_in_r²SCAN": "The Ar is reflected, and keeps 4.97 eV (14.2% of its energy). Nothing else leaves within 703 fs. An atom was still fast at the end, so the slab wasn't relaxed.", "the_trajectory_in_r²SCAN": {"fs": 703, "steps": 211, "the_projectile's_greatest_depth_Å": 1.92, "its_closest_approaches_Å": {"S": 1.94, "W": 1.95}, "falls_to_a_lower_electronic_state": ["0.18 eV at 80 fs"], "what_came_clear": [{"what": "Ar", "through": "the top", "clear_after_fs": 404, "kinetic_energy_far_away_eV": 4.97, "degrees_from_the_normal": 20, "turned_by_degrees": 160, "cost_of_the_rest_of_its_way_when_taken_out_eV": 0.02}], "greatest_kinetic_energy_of_one_of_the_slab's_atoms_eV": {"S": {"in_the_trajectory": 3.18, "from_a_head-on_collision_of_two_free_atoms": 34.58}, "W": {"in_the_trajectory": 3.21, "from_a_head-on_collision_of_two_free_atoms": 20.53}}, "where_the_energy_is_at_the_end_eV": {"the_motion_of_all_that_left": 4.97, "the_motion_of_all_that_stayed": 12.5, "potential_energy": 13.23, "taken_up_by_friction": 3.94, "lost_in_changes_of_electronic_state": 0.23, "lost_by_the_total's_error": 0.13}, "some_steps": {"columns": ["fs", "the projectile's depth, Å", "its kinetic energy, eV", "its nearest atom, Å", "the slab's kinetic energy, eV", "the potential energy, eV"], "rows": [[1.0, -3.27, 35.02, "S 3.70", 0.0, -0.02], [6.0, -2.62, 34.85, "S 3.14", 0.0, 0.16], [11.0, -1.97, 33.78, "S 2.63", 0.01, 1.23], [16.2, -1.32, 29.88, "S 2.21", 0.15, 4.98], [21.9, -0.68, 21.63, "S 1.96", 1.28, 12.12], [29.0, -0.05, 13.17, "S 2.02", 4.62, 17.22], [38.0, 0.58, 7.62, "W 2.09", 4.46, 22.93], [181.8, 1.87, 0.1, "W 2.22", 9.75, 24.74], [284.9, 0.52, 1.44, "S 2.33", 8.64, 24.12], [341.5, -1.11, 3.8, "S 2.36", 7.37, 22.5], [396.3, -3.55, 4.99, "S 3.87", 7.13, 21.27], [437.3, null, null, null, 7.88, 20.12], [690.4, null, null, null, 12.64, 13.15]]}}, "the_hardest_collision": {"about": "The step with the greatest force on the projectile, before anything had left. Its potential energy counts from the slab at rest and the projectile far away, and is a single point in each method on r²SCAN's structures.", "fs": 21.9, "depth_Å": -0.68, "nearest_atom": "S", "distance_Å": 1.96, "r²SCAN_force_eV_per_Å": 15.3, "the_projectile's_kinetic_energy_eV": 21.63, "potential_energy_eV": {"r²SCAN": 12.12, "r²SCAN+rVV10": 11.93, "PBEsol": 10.99, "RPBE": 12.47}, "the_methods'_spread": "1.48 eV, which is 4% of the impact's energy"}, "starting_structure": {"about": "36 atoms at and beneath the first contact, relaxed in r²SCAN. All places are in Cartesian Å, with x and y from the aim, and z from the host's top. The line of flight crosses x = y = 0 at z = -1.56.", "cell": [[-9.512, 16.475, 0.0], [-9.512, -16.475, 0.0], [0.0, 0.0, 17.1]], "r²SCAN_gap_on_these_k-points_eV": 2.03, "atoms": ["S 1.49 0.88 0.00", "S -0.09 -1.86 0.00", "S -1.68 0.88 0.00", "S 3.08 -1.86 0.00", "S -0.09 3.63 0.00", "S -3.26 -1.86 0.00", "S 4.66 0.88 0.00", "S 3.08 3.63 0.00", "S 1.49 -4.61 0.00", "S -3.26 3.63 0.00", "S -1.68 -4.61 0.00", "S -4.85 0.88 0.00", "W 1.49 -0.95 -1.56", "W -0.09 1.80 -1.56", "W -1.68 -0.95 -1.56", "W 3.08 1.80 -1.56", "W -0.09 -3.69 -1.56", "W -3.27 1.80 -1.56", "W 4.66 -0.95 -1.56", "W 1.49 4.54 -1.56", "W 3.08 -3.69 -1.56", "W -1.68 4.54 -1.56", "W -3.27 -3.69 -1.56", "W -4.85 -0.95 -1.56", "S 1.49 0.88 -3.13", "S -0.09 -1.86 -3.13", "S -1.68 0.88 -3.13", "S 3.08 -1.86 -3.13", "S -0.09 3.63 -3.13", "S -3.27 -1.86 -3.13", "S 4.66 0.88 -3.13", "S 3.08 3.63 -3.13", "S 1.49 -4.61 -3.13", "S -3.27 3.63 -3.13", "S -1.68 -4.61 -3.13", "S -4.85 0.88 -3.13"]}, "notes_on_the_results": {"doubts": ["The run reached its limit of time at 703 fs, while an atom was still fast or loose or might rebound, so more might yet have happened."]}, "run_times": ["r²SCAN relaxation in VASP (108 atoms): 1,420 s on 32 vCPUs (Intel Xeon).", "single points of a free atom or molecule in VASP, in several spin states (r²SCAN) (1 atoms): 32 s on 16 vCPUs (AMD EPYC).", "a leg of a r²SCAN trajectory in VASP, 9 runs (109 atoms): 1,282 to 7,931 s each on 32 vCPUs (AMD EPYC, Intel Xeon).", "single points in VASP (r²SCAN, r²SCAN+rVV10, PBEsol, RPBE), 2 runs (108 to 109 atoms): 447 to 535 s each on 32 vCPUs (AMD EPYC, Intel Xeon).", "single points of a free atom or molecule in VASP, in several spin states (r²SCAN, r²SCAN+rVV10, PBEsol, RPBE) (1 atoms): 54 s on 16 vCPUs (AMD EPYC).", "r²SCAN single point in VASP, with Bader's charges by critic2 (108 atoms): 315 s on 32 vCPUs (AMD EPYC)."]}